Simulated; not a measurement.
{"formula": "YMgNi", "space_group": "C2/m", "property": "orbital make-up of the electronic states", "method": {"name": "r²SCAN, with Löwdin's projections of the states", "program": "our DFT code", "known_error": "In our tests on 61 crystals, our DFT code and VASP agreed within 0.05 eV on a centre and 1 point on a share nine times in ten, but another choice of orbitals often changes a share by 10 to 60% of itself, and typically moves a centre by 0.1 eV, or by 0.3 for an early metal's d and 0.7 for a metal's p."}, "notes": ["Our DFT code projects the states on free atoms' orbitals, made orthogonal by Löwdin's method, and our own script averages over energy, so counts and shares are approximate.", "A shell's centre is the mean energy of the middle 80% of its filled states, over all its element's atoms, and its marks are the means around their 10% and 90% points. Its count includes its share of the bonds, so a formally empty shell has one too.", "Energies are from the Fermi level, and states are counted down to −12 eV, or −17 for Y 4d. A shell may have gaps between its marks, so its centre is a mean and needn't be a level. Weight in a distant band can pull a mark far out, and the centre too.", "Densities of states are of both spins, and are converged to about 5%, except beside narrow peaks and in dips. Those at the Fermi level are averaged over about 0.1 eV, so beside a steep edge they take in its tail.", "The rest of the states lies in shells that aren't named, such as most elements' outer s, or in no orbital, as between the atoms. Most metals' empty p shells aren't projected on, so their neighbours' counts and shares take in part of that weight.", "The d shell of Y is wide enough to take in part of the neighbours' states, so its weight in the filled states and at the Fermi level can be too high."], "structure": {"cell": {"a": 10.072, "b": 3.936, "c": 7.346, "beta": 122.19}, "sites": [["Y", "4i", 0.0735, 0, 0.3375], ["Mg", "4i", 0.316, 0, 0.9194], ["Ni", "4i", 0.369, 0, 0.3397]], "relaxed_in": "r²SCAN", "starting_structure": "a calculated one from the Open Quantum Materials Database"}, "values": {"filled_shells": {"Y 4d": {"electrons_per_atom": 2.4, "centre_eV": -1.88, "lower_mark_eV": -3.6, "upper_mark_eV": -0.3}, "Ni 3d": {"electrons_per_atom": 9.0, "centre_eV": -1.82, "lower_mark_eV": -2.5, "upper_mark_eV": -1.0}}, "states_at_the_fermi_level_per_eV_per_atom": 0.67, "mean_states_per_eV_per_atom_in_ranges_from_the_fermi_level": {"−1.5 to 0 eV": 1.02, "−0.3 to 0 eV": 0.7, "0 to 0.3 eV": 0.63, "0 to 1.5 eV": 0.78}, "shares_at_the_fermi_level_percent": {"Y 4d": 46, "Ni 3d": 22, "the rest": 32}, "states_at_the_fermi_level_per_eV_per_atom_of_its_element": {"Y 4d": 0.94, "Ni 3d": 0.45}}, "ground_state": {"method": "r²SCAN", "program": "our DFT code", "energy_above_hull_meV_per_atom": 15, "magnetic_order": "none"}, "notes_on_the_results": {"notes": ["Within 1.5 eV of the Fermi level the density of states, per eV and atom and averaged over about 0.1 eV, is highest (2.49) at −1.30 eV. It stays above half of that from −2.63 to −1.18 eV, which reaches beyond those 1.5 eV. Within 1.5 eV of the Fermi level it is lowest (0.58) at +0.65 eV.", "The remaining notes are on the crystal's structure and ground state.", "The crystal lies 15 meV per atom above another structure of this formula, one built by analogy in space group Cmcm."]}, "run_times": {"this_property": ["Our DFT code, r²SCAN single point with density of states (6 atoms, 10×10×10 k-mesh, 19×19×19 k-mesh for the density of states): 56 s on 16 vCPUs (AMD EPYC)."]}}